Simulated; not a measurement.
{"formula": "Sc2AuGe", "space_group": "P2_1/m", "property": "Bader charges", "method": {"name": "r²SCAN, with Bader's analysis of the density", "program": "our DFT code", "known_error": "In our tests on over 100 crystals, our DFT code's and VASP's mean charges of an element differed by 0.01 e in the median, and by about 0.3 e at most, in perchlorates, where our DFT code's match a calculation with all the electrons."}, "notes": ["A Bader charge is not an oxidation state: in a salt it's usually smaller, and in an alloy it also counts how the atoms share the space.", "Our own script averages the atoms' charges, and gives any maximum of the density on a bond between two like atoms of a non-metal or metalloid to those atoms.", "Electrons between the atoms, as in an electride, count as an atom's unless the density has a maximum there.", "The values leave out spin–orbit coupling."], "values": {"mean_charges_e": {"Sc": 1.62, "Au": -1.76, "Ge": -1.47}, "mean_basin_volumes_Å3": {"Sc": 11.6, "Au": 29.4, "Ge": 27.1}}, "structure": {"cell": {"a": 5.508, "b": 4.11, "c": 7.502, "beta": 110.06}, "sites": [["Sc", "2e", 0.2161, 0.25, 0.4269], ["Sc", "2e", 0.2178, 0.25, 0.9303], ["Au", "2e", 0.6752, 0.25, 0.7938], ["Ge", "2e", 0.6739, 0.25, 0.2937]], "relaxed_in": "r²SCAN", "starting_structure": "a calculated one from the Alexandria database"}, "ground_state": {"method": "r²SCAN", "program": "our DFT code", "energy_above_hull_meV_per_atom": 41, "magnetic_order": "none"}, "run_times": {"this_property": ["Our DFT code, r²SCAN single point with Bader charges (8 atoms, 560 k-points): 19 s on 16 vCPUs (AMD EPYC)."]}}